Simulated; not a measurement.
{"formula": "LiSrBS3", "space_group": "Pnma", "property": "band gap", "method": {"name": "HSE06, without phonons or spin–orbit coupling, but for the values that name the coupling", "program": "dft", "known_error": "In our tests on 150 semiconductors to which it gave 1 to 4 eV, HSE06 missed the measured gap by 0.3 eV on average, and was up to about 1 eV too narrow in ionic ones."}, "notes": ["HSE06's band edges were sought on its k-mesh, at points where the ground state's bands lie at or near their edges, and where its own levels pointed to a narrower gap. So a place that symmetry doesn't fix is usually taken from those bands, and is only rough.", "Coordinates of k are in the reciprocal axes of the conventional cell."], "structure": {"cell": {"a": 7.554, "b": 9.118, "c": 7.071}, "sites": [["Li", "4a", 0, 0, 0], ["Sr", "4c", 0.1422, 0.25, 0.4725], ["B", "4c", 0.2135, 0.25, 0.0385], ["S", "4c", 0.023, 0.25, 0.878], ["S", "8d", 0.1969, 0.5793, 0.6321]], "relaxed_in": "r²SCAN", "starting_structure": "a measured one from the Crystallography Open Database"}, "values": {"band_gap_eV": 3.42, "gap_type": "indirect", "valence_top_at": "near k = (0.25, 0, 0)", "conduction_bottom_at": "Γ", "least_direct_gap_eV": 3.46, "least_direct_gap_at": "Γ", "band_gap_with_spin_orbit_eV": 3.42}, "ground_state": {"method": "r²SCAN", "program": "dft", "energy_above_hull_meV_per_atom": 0, "band_gap_eV": 2.76, "magnetic_order": "none"}, "notes_on_the_results": {"notes": ["At their nearest, the two edges' k-points lie 0.21 Å⁻¹ apart.", "Spin–orbit coupling doesn't change the gap in r²SCAN on this structure, and so is taken not to change HSE06's."]}, "run_times": {"this_property": ["HSE06 single point with band energies (24 atoms, 24 k-points, bands at 3 k-points): 31 s on 16 vCPUs (AMD EPYC).", "r²SCAN+SOC single point with band energies (24 atoms, 24 k-points, with a search for the band edges over many further k-points): 63 s on 16 vCPUs (AMD EPYC).", "Together these used 25 vCPU-minutes.", "Of these, the runs added for a study of the band edges with spin–orbit coupling (methods run: r²SCAN+SOC) used 17 vCPU-minutes.", "A calculation may also rest on runs that weren't added for it."]}}